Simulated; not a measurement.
{"formula": "U6Fe16Si7C", "space_group": "Fm-3m", "property": "electric field gradients and quadrupole couplings", "method": {"name": "r²SCAN", "program": "dft", "known_error": "In our tests on 74 crystals, none a known magnet or with a U, 83 quadrupole couplings lay typically 10% from the measured ones, but small ones can be far off, and in four salts with nearly degenerate d orbitals Fe's Mössbauer splittings were mostly 1.6 to 3 times too large."}, "notes": ["The gradients are for atoms at rest. Vzz is the tensor's principal value of largest size. A site's number counts its element's sites in the structure's order.", "Spin–orbit coupling is left out, which can move the gradients at and beside U. In our tests it moved some heavy elements' by next to nothing, and Bi's in Bi₂Se₃ by over half.", "The gradients are those of the magnetic state, whose order, uneven filling of the orbitals or slight distortion can give a site a gradient or an asymmetry that the structure's symmetry forbids. Where it makes a site's atoms differ, the largest is given.", "The remaining notes are on the crystal's structure and ground state.", "r²SCAN puts the magnetic metals Cr, Fe and Co too low in energy beside many of their compounds, so one that has been made can seem unstable, most of all where that element is among its competing phases.", "A partly filled 5f shell has several states in r²SCAN, and a calculation can end in one that is up to 0.1 eV per atom above the lowest, with another gap and another ranking of the magnetic orders. In our tests, r²SCAN's volumes for metals with moments on uranium ran from 4% too small to 7% too large.", "DFT can miss strong correlation in the 5f bands of uranium, so the real states at the Fermi level may be quite different.", "r²SCAN can give a metal moments that are too large, or that the real one lacks, and can choose the wrong order."], "caution": "The crystal's structure or ground state is in some doubt; see the notes after the results.", "structure": {"cell": {"a": 11.907}, "sites": [["U", "24e", 0.289, 0, 0], ["Fe", "32f", 0.1237, 0.1237, 0.1237], ["Fe", "32f", 0.3254, 0.3254, 0.3254], ["Si", "4a", 0, 0, 0], ["Si", "24d", 0, 0.25, 0.25], ["C", "4b", 0.5, 0.5, 0.5]], "relaxed_in": "r²SCAN", "starting_structure": "a calculated one from the Materials Project"}, "values": {"sites": {"U": {"Vzz_1e21_V_per_m2": null}, "Fe1": {"Vzz_1e21_V_per_m2": -1.0, "asymmetry": 0.0, "Vzz_axis": "along ⟨111⟩ (towards a neighbouring Si)"}, "Fe2": {"Vzz_1e21_V_per_m2": 1.37, "asymmetry": 0.0, "Vzz_axis": "along ⟨111⟩"}, "Si1": {"Vzz_1e21_V_per_m2": 0.0}, "Si2": {"Vzz_1e21_V_per_m2": 1.9, "asymmetry": 0.79}, "C": {"Vzz_1e21_V_per_m2": 0.0}}}, "ground_state": {"method": "r²SCAN", "program": "dft", "energy_above_hull_meV_per_atom": 50, "magnetic_order": "ferrimagnetic"}, "notes_on_the_results": {"notes": ["In 10²¹ V/m², Vzz comes out as +8.84 (asymmetry 0.00) at U. That isn't given as a value, since the f shell may be partly filled, and this calculation can't be relied on for which of its orbitals are filled.", "By Löwdin's projections, Fe1's d orbitals hold 6.74 electrons, and dxy + dx²−y² − (dxz + dyz)/2 − dz² is +0.01, with z along the axis of Vzz; Fe2's d orbitals hold 6.78 electrons, and dxy + dx²−y² − (dxz + dyz)/2 − dz² is −0.01, with z along the axis of Vzz. These counts move charge from anions to cations, so they compare only between sites with like neighbours, and to about 0.03 electron. A positive imbalance makes Vzz more positive, but uneven p orbitals, which aren't counted, often outweigh it.", "At Si2, a coarser mesh of k-points may change the gradient by up to a quarter, or by 0.04 × 10²¹ V/m² where it is small.", "The remaining notes are on the crystal's structure and ground state.", "The ground state's moments on uranium are the spins alone, without the orbital moments that spin–orbit coupling brings. The real moments on uranium, and their order, may be quite different, and in many such metals they vanish.", "Spin–orbit coupling takes the ground state's density of states at the Fermi level from 0.87 to 1.06 per eV per atom. So large a change may come from a sharp peak, and is then unreliable."]}, "run_times": {"this_property": ["r²SCAN single point with electric field gradients, 2 runs (30 atoms, spin-polarised): 4.8 min (5×5×5 k-mesh) and 5.5 min (6×6×6 k-mesh) on 16 vCPUs (AMD EPYC).", "r²SCAN single point (30 atoms, 6×6×6 k-mesh, spin-polarised): 6.2 min on 16 vCPUs (AMD EPYC).", "Together these used 4.4 vCPU-hours."]}}